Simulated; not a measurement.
{"formula": "Th3As2N2", "space_group": "C2/m", "property": "band gap", "method": {"name": "HSE06, without phonons or spin–orbit coupling, but for the values that name the coupling", "program": "dft", "known_error": "In our tests on 27 semiconductors to which it gave under 1 eV, HSE06 missed the measured gap by 0.2 eV on average."}, "notes": ["HSE06's band edges were sought on its k-mesh, at points where the ground state's bands lie at or near their edges, and where its own levels pointed to a narrower gap. So a place that symmetry doesn't fix is usually taken from those bands, and is only rough.", "The change that spin–orbit coupling makes to the gap is from HSE06 made self-consistent with it.", "Coordinates of k are in the reciprocal axes of the conventional cell."], "values": {"band_gap_eV": 0.95, "gap_type": "indirect", "valence_top_at": "near k = (0, 0.14, 0)", "conduction_bottom_at": "zone-boundary point k = (1, 0, 0)", "least_direct_gap_eV": 1.35, "least_direct_gap_at": "zone-boundary point k = (1, 0, 0)", "band_gap_with_spin_orbit_eV": 0.95, "least_direct_gap_with_spin_orbit_eV": 1.12}, "structure": {"cell": {"a": 12.738, "b": 4.053, "c": 7.254, "beta": 122.36}, "sites": [["Th", "2a", 0, 0, 0], ["Th", "4i", 0.1921, 0, 0.746], ["As", "4i", 0.431, 0, 0.6554], ["N", "4i", 0.2048, 0, 0.0841]], "relaxed_in": "r²SCAN", "starting_structure": "a calculated one from the Alexandria database"}, "ground_state": {"method": "r²SCAN", "program": "dft", "energy_above_hull_meV_per_atom": 0, "band_gap_eV": 0.79, "band_gap_with_spin_orbit_eV": 0.79, "magnetic_order": "none"}, "run_times": {"this_property": ["HSE06 single point with band energies, 2 runs (7 atoms): 8 s (36 k-points, bands at 1 k-point) and 25 s (108 k-points, bands at 7 k-points) on 16 vCPUs (AMD EPYC).", "HSE06+SOC single point with band energies (7 atoms, 36 k-points, bands at 1 k-point): 93 s on 16 vCPUs (AMD EPYC).", "Together these used 34 vCPU-minutes."]}}